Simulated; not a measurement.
{"property": "capture of carriers at a defect's level", "host": "α-Al₂O₃", "formula": "Al2O3", "space_group": "R-3c", "defect": "an interstitial Rh", "symbol": "Rh_i", "level": "(+1/0)", "series": ["Capture at the levels of Rh_i in α-Al₂O₃", "Capture at the (+1/0) level of Rh_i in α-Al₂O₃, alone and with a neighbouring defect", "Capture at the (+1/0) level of interstitials in α-Al₂O₃", "Capture at the (+1/0) level of interstitial Rh, in several hosts"], "method": "Every value is calculated by DFT, and not measured, in our plane-wave PAW DFT code. Each is under its method's name: the screened hybrid HSE06; DD-r²SCAN, which is r²SCAN with a share of 1/ε∞ = 0.322 of unscreened exact exchange; the middle-range hybrid HISS; or plain r²SCAN, whose gap is too narrow. The cell has 190 sites, on r²SCAN's lattice, with one mean-value k-point and smooth cutoffs centred on 510 eV (HSE06 and HISS) and 540 eV (DD-r²SCAN and r²SCAN). Each charge's start came from a search of many sites, shapes and spins in r²SCAN and HSE06. HSE06 relaxed those starts. To find two states that a downhill path joins, one charge's structure is then given the other charge and relaxed. Each method relaxed both states at those spins, and followed each along the line through the minima, with closed shells kept unpolarised. Lower electronic states were searched for at both minima's structures, and not at the other points. The points take a looser SCF tolerance than the default, which moved a test's energy by under 0.2 meV. Where the carrier leaves its orbital on the defect, the difference of the two curves is extended as a straight line. Levels have Kumagai and Oba's correction (Phys. Rev. B 89, 195205), and count from that method's own band edges. The ions beyond the cell are added, as a second vibration that a point charge displaces, to the relaxation energies, Huang–Rhys factors, light, barriers and cross-sections. Cross-sections follow Alkauskas, Yan and Van de Walle (Phys. Rev. B 90, 075202), on each method's anharmonic curves. All take HSE06's electron–phonon coupling with the bands within 26 meV of the edge, uncorrected for the cell's charge, and a point charge's Sommerfeld factor at HSE06's harmonic mean mass. That analysis is by our own code. There is no spin–orbit coupling, dispersion term, vibrational entropy or narrowing of the gap by vibrations.", "lab_check": {"result": "This kind missed most of the marks that were set before it was compared with measurements. Only its levels passed. The figures are HSE06's, mostly for Si, Ge and GaN, and no gate oxide or silicon nitride was checked.", "levels": "Passed in HSE06 and DD-r²SCAN, and missed in the other two. 55 of 57 were found, and missed by 0.13 eV on average (10% of the gap), and by up to 0.67. DD-r²SCAN's missed by 0.13, HISS's by 0.18 and r²SCAN's by 0.28. Differences within a host missed by 0.14 eV, which is 90% of their mean size, though those over 0.2 eV had the right sign in 93% of pairs. The only three in oxides (Ga₂O₃ and ZnO) were all about 0.4 eV too shallow (34 to 71% of their depth). HSE06's gaps of GaN and AlN are 8% too narrow, and the other hybrids' 5 to 16% too wide. Oxides' gaps may be further off.", "relaxation_energies": "Missed. 20 were too large by 0.17 eV on average (53% of the measured mean), as an offset and not a factor, and the other hybrids' were larger still. In GaN about 0.07 eV of that comes from how the measured ones are defined. Changes within a host were good to 28%, and those over 0.1 eV had the right sign in 96% of pairs. Ten phonon energies were 37% too low, largely as they leave out the ions beyond the cell.", "light": "Missed. All 16 energies were too low, by 0.45 eV on average (17%; DD-r²SCAN's missed by 12% and HISS's by 11%) and by up to 1.3 in ZnO, though changes over 0.2 eV within a host all had the right sign. Ten widths in GaN were within 11% on average, but their order was unreliable.", "cross_sections": "Missed badly. 30 of 44 got a value. The 16 that release under three times their relaxation energy were off by a median factor of 10, and by up to 10⁵. The other 14 were off by a median factor of about 6,000, and by up to 10¹⁰ or more, nearly all too low, as were all 7 at attractive centres.", "barriers": "Missed. The cross-sections' own had a value for only 11, which missed by 0.02 eV on average, or as much as their size. Of the 16 classical barriers on the curves, 8 were under 0.1 eV, and the rest were 0.12 to 2.3 eV. So a high barrier or a small cross-section here doesn't show that the real capture is slow."}, "known_error": "A random sample, of 69 levels of 25 defects, was repeated in HSE06 in a cell about twice as large, at one k-point. In gaps over 2 eV the levels moved by 0.3% of the gap on average, the relaxation energies by 1.5% of their mean and the barriers by 5% of theirs. In narrower gaps those were 1.3%, 7% and 27%, the last mostly in a few cases. Cross-sections typically moved under twofold, but at worst by over 10⁵ (in Ge). By the later, fuller set of those repeats, about one in nine distances between the minima, and one in seven Huang–Rhys factors, moved by 10% or more. Searching 26 crossings in all coordinates changed their barriers by about 20% of their mean, and lowered 5 by over 0.1 eV. In a small cell, VASP's HSE06 repeated 172 sums of the two relaxation energies to 0.3% of their mean in the wider gaps, and to 0.5% in the narrower. In one more it ended in another electronic state, and was 55% higher. A barrier that rests on an extended curve is rough. Searching 47 defects again, with three times the random moves, found a state that was over 0.1 eV lower at 5 of their 154 stable charges (3%), all in oxides.", "definitions": "Q is the mass-weighted distance along the straight line from the higher charge's minimum (x = 0) to the lower's (x = 1). A charge's relaxation energy is its energy at the other's structure above its own minimum. Its phonon energy is from the cell's curvature along Q about that minimum, and its Huang–Rhys factor counts the phonons in its relaxation. A barrier on the curves is the least classical energy at which the two states meet, with the carrier at its band's edge. Tunnelling or a crossing off the line can make a real activation energy far lower, and a repulsive centre's field adds to it. Marcus's is (released − λ)²/4λ, for the mean relaxation energy λ, where the two are within twofold. A capture is inverted if it releases more than the final charge's relaxation energy. Light's energies are vertical ones, between the level and that band's edge. They're given where they lie in the gap and both charges keep the carrier on the defect, and don't show that it glows. A width is at half height, for a Gaussian. It takes one vibration along the line for all those in the cell, and so is narrower than they would give wherever soft and stiff ones both take part. A cross-section is for direct capture by many phonons alone, into one final structure, and is the coefficient over √(3kT/m), with the density-of-states mass. It leaves out capture through excited or hydrogen-like states, other vibrations, Auger capture and light, so a real one can be far larger. The carrier is taken to be in its band, though many oxides trap holes by themselves. A host's atom between the sites, with an empty site beside it, has sometimes just swung aside by about 1 Å, with its bonds whole. A small v is a vacancy.", "notes_with_values_in_HSE06_unless_they_name_another_method": ["Some of these results are doubtful; see the notes after them."], "band_gap_eV": {"HSE06": 8.11, "DD-r²SCAN": 10.15, "HISS": 9.45, "r²SCAN": 7.15}, "level_above_valence_band_eV": {"HSE06": 5.61, "DD-r²SCAN": 6.96, "HISS": 6.48, "r²SCAN": 4.83}, "distance_between_the_minima_u½Å": {"HSE06": 5.64, "DD-r²SCAN": 5.69, "HISS": 5.61, "r²SCAN": 5.77}, "longest_move_of_an_atom_Å": {"HSE06": 0.47, "DD-r²SCAN": 0.47, "HISS": 0.47, "r²SCAN": 0.48}, "part_of_each_relaxation_energy_from_ions_beyond_the_cell_eV": 0.39, "states": [{"charge": 1, "net_spin_μB": 2, "structure_in_HSE06": "One Rh lies between the sites, with 6 O at 2.15 Å and 2 Al at 2.24 Å.", "relaxation_energy_eV": {"HSE06": 2.27, "DD-r²SCAN": 2.43, "HISS": 2.4, "r²SCAN": 2.24}, "phonon_energy_meV": {"HSE06": 24, "DD-r²SCAN": 25, "HISS": 25, "r²SCAN": 24}, "Huang_Rhys_factor": {"HSE06": 80.0, "DD-r²SCAN": 85.0, "HISS": 84.0, "r²SCAN": 80.0}}, {"charge": 0, "net_spin_μB": 1, "structure_in_HSE06": "One Rh lies between the sites, with 6 O at 2.03 to 2.55 Å and 4 Al at 2.16 to 2.59 Å. Of the host's other atoms, these have drawn apart: Al–O from 1.86 to 2.42 Å.", "relaxation_energy_eV": {"HSE06": 1.95, "DD-r²SCAN": 2.04, "HISS": 2.02, "r²SCAN": 1.97}, "phonon_energy_meV": {"HSE06": 27, "DD-r²SCAN": 27, "HISS": 27, "r²SCAN": 27}, "Huang_Rhys_factor": {"HSE06": 61.0, "DD-r²SCAN": 64.0, "HISS": 63.0, "r²SCAN": 62.0}}], "electron_capture": {"reaction": "Rh_i(+1) + e⁻ → Rh_i(0)", "centre": "attractive", "energy_released_eV": {"HSE06": 2.51, "DD-r²SCAN": 3.19, "HISS": 2.97, "r²SCAN": 2.32}, "barrier_rests_on_an_extended_curve_in": "HSE06, DD-r²SCAN, HISS and r²SCAN", "barrier_on_the_curves_eV": {"HSE06": "0.0 to 0.1, by where the extension begins", "DD-r²SCAN": "0.2 to 0.4, by where the extension begins", "HISS": "0.1 to 0.3, by where the extension begins", "r²SCAN": 0.04}, "Marcus's_barrier_eV": {"HSE06": 0.02, "DD-r²SCAN": 0.1, "HISS": 0.07, "r²SCAN": 0.01}, "emitted_light_eV": {"HSE06": 0.56, "DD-r²SCAN": 1.15, "HISS": 0.95, "r²SCAN": 0.35}, "its_width_at_0_K_eV": {"DD-r²SCAN": 0.54, "HISS": 0.54}, "absorbed_light_that_frees_the_carrier_eV": {"HSE06": 4.78, "DD-r²SCAN": 5.62, "HISS": 5.36, "r²SCAN": 4.56}, "doubts_on_the_cross_section": "An attractive centre often captures much faster through its hydrogen-like states. A value over 1.1e-13 cm² passes what s-wave scattering allows at 300 K, so it only shows that the capture is very fast.", "direct_multiphonon_cross_section_at_300_K_cm²": {"r²SCAN": 4.3e-13}, "in_HSE06": {"coupling_eV_per_u½Å": 0.052, "coupling_taken_at": "Rh_i(0)", "Sommerfeld_factor_at_300_K": 10.0}}, "hole_capture": {"reaction": "Rh_i(0) + h⁺ → Rh_i(+1)", "centre": "neutral", "energy_released_eV": {"HSE06": 5.61, "DD-r²SCAN": 6.96, "HISS": 6.48, "r²SCAN": 4.83}, "barrier_rests_on_an_extended_curve_in": "HSE06, DD-r²SCAN, HISS and r²SCAN", "barrier_on_the_curves_eV": {"DD-r²SCAN": "over 2.5", "HISS": "over 2.5"}, "Marcus's_barrier_eV": {"HSE06": 1.45, "DD-r²SCAN": 2.49, "HISS": 2.07, "r²SCAN": 0.88}, "emitted_light_eV": {"HSE06": 3.34, "DD-r²SCAN": 4.53, "HISS": 4.08, "r²SCAN": 2.59}, "its_width_at_0_K_eV": {"HSE06": 0.65, "DD-r²SCAN": 0.67, "HISS": 0.67, "r²SCAN": 0.64}, "absorbed_light_that_frees_the_carrier_eV": {"HSE06": 7.56, "DD-r²SCAN": 9.0, "HISS": 8.49, "r²SCAN": 6.8}, "direct_multiphonon_cross_section_at_300_K_cm²": {"HSE06": "under 1e-24", "DD-r²SCAN": "under 1e-24", "HISS": "under 1e-24", "r²SCAN": "under 1e-24"}, "in_HSE06": {"coupling_eV_per_u½Å": 0.034, "coupling_taken_at": "Rh_i(0)", "Sommerfeld_factor_at_300_K": 1.0}}, "agreement_between_methods": {"the_level_lies": {"in the gap's upper half": "HSE06, DD-r²SCAN, HISS and r²SCAN"}, "the_electron's_capture_is": {"inverted": "HSE06, DD-r²SCAN, HISS and r²SCAN"}, "the_hole's_capture_is": {"inverted": "HSE06, DD-r²SCAN, HISS and r²SCAN"}, "range_of_λ_among_the_hybrids_as_percent_of_its_mean": 6}, "atoms_in_HSE06": {"orbital_that_takes_the_carrier": "By Löwdin's projections at x = 0.5 and one k-point, which can make like atoms differ, it has 69% on Rh1 (mostly d), 10% on O4 (mostly p) and 8% on O3 (mostly p), and 0% on the half of the atoms that is furthest from the defect.", "bonds_and_near_distances_that_change_most_Å_from_+1_to_0": ["Al4–O3 2.059 → 2.488", "O4–Rh1 2.149 → 2.547", "Al2–O6 2.085 → 2.422", "O1–Rh1 2.148 → 2.408", "O3–Al1 2.086 → 1.912", "Al3–O6 2.060 → 1.928"], "columns": "atom | place at x = 0, in Å from the defect's middle | move to x = 1, in Å | moments at x = 0 and 1, in μB | Bader charges likewise", "nearest_atoms": ["Rh1 | 0.00 0.00 0.00 | 0.42 -0.15 0.15 | 1.46 0.78 | 0.31 -0.30", "O1 | -0.84 1.59 -1.18 | 0.07 -0.07 0.07 | 0.08 0.04 | -1.63 -1.69", "O3 | 1.79 -0.07 -1.18 | 0.02 0.20 -0.34 | 0.08 0.00 | -1.63 -1.64", "O4 | -1.79 0.07 1.18 | -0.10 0.07 0.01 | 0.08 -0.01 | -1.64 -1.72", "O6 | 0.84 -1.59 1.18 | 0.06 -0.24 0.01 | 0.08 0.05 | -1.64 -1.60", "Al1 | 0.00 0.00 -2.24 | 0.01 0.05 0.10 | 0.00 0.01 | 2.56 2.57", "Al2 | 0.00 0.00 2.24 | -0.23 0.06 -0.04 | 0.00 -0.01 | 2.56 2.52", "Al3 | 0.01 -2.83 -0.24 | 0.02 0.00 0.03 | 0.00 0.01 | 2.59 2.58", "Al4 | 2.45 -1.41 0.24 | 0.01 -0.05 0.05 | 0.00 0.00 | 2.59 2.56"]}, "curves_in_HSE06": {"columns": "x | Q in u½Å | the cell's energy in eV above its own minimum, of Rh_i(+1) | of Rh_i(0). Brackets mark a point that the curve leaves out, as one charge's electrons are changing their state there or before it, and a dash one that wasn't obtained.", "points": ["-0.89 | -5.03 | 2.629 | –", "-0.69 | -3.88 | 1.433 | –", "-0.48 | -2.71 | 0.636 | –", "-0.26 | -1.49 | 0.175 | (1.932)", "0.00 | 0.00 | 0.000 | (1.557)", "0.25 | 1.41 | 0.129 | 1.058", "0.50 | 2.82 | 0.489 | 0.549", "0.75 | 4.23 | 1.066 | 0.156", "1.00 | 5.64 | 1.874 | 0.000", "1.24 | 7.01 | 2.885 | 0.179", "1.44 | 8.12 | (3.770) | 0.617", "1.65 | 9.31 | – | 1.410", "1.87 | 10.55 | – | 2.605"]}, "host_crystal": {"primitive_cell_Å": ["-4.7596 0.0000 0.0000", "2.3798 -4.1219 0.0000", "-2.3798 1.3740 4.3321"], "supercell_matrix": [[-2, -3, -1], [0, 2, -1], [3, 0, -1]], "nearest_image_Å": 12.7, "means_over_directions_in_r²SCAN": {"optical_permittivity": 3.1, "static_permittivity": 10.1, "mean_longitudinal_optical_phonon_meV": 108}, "masses_of_one_band_and_valley_in_HSE06": {"electron": {"density_of_states": 0.38, "harmonic_mean": 0.38}, "hole": {"density_of_states": 2.1, "harmonic_mean": 0.9}}}, "notes_on_the_results": {"notes_with_values_in_HSE06_unless_they_name_another_method": ["In HSE06 the carrier changes its orbital on the defect between the minima. The curves keep to one orbital, so barriers beyond that change are less sure."]}, "run_times": ["HSE06 relaxation and search for lower electronic states in our DFT code, 3 runs (191 atoms): 21 to 27 s each on one H200.", "HSE06 in our DFT code: both charges' relaxations, the points of both curves, and the searches for lower electronic states (191 atoms): 179 s on one H200.", "HSE06 relaxation of the perfect supercell, and band edges in the primitive cell, in our DFT code (190 atoms): 22 s on one H200.", "HSE06 electron–phonon couplings with the band edges in our DFT code (191 atoms): 125 s on one H200.", "DD-r²SCAN in our DFT code: both charges' relaxations, the points of both curves, and the searches for lower electronic states (191 atoms): 223 s on one H200.", "DD-r²SCAN relaxation of the perfect supercell, and band edges in the primitive cell, in our DFT code (190 atoms): 14 s on one H200.", "HISS in our DFT code: both charges' relaxations, the points of both curves, and the searches for lower electronic states (191 atoms): 247 s on one H200.", "HISS relaxation of the perfect supercell, and band edges in the primitive cell, in our DFT code (190 atoms): 28 s on one H200.", "r²SCAN in our DFT code: both charges' relaxations, the points of both curves, and the searches for lower electronic states (191 atoms): 948 s on 32 vCPUs (Intel Xeon).", "r²SCAN relaxation of the perfect supercell, and band edges in the primitive cell, in our DFT code (190 atoms): 12 s on 32 vCPUs (AMD EPYC)."]}